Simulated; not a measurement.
{"formula": "Fe4Ni", "space_group": "Fmmm", "property": "plasma frequency and Fermi velocity", "method": {"name": "r²SCAN", "program": "The DFT code and BoltzTraP2 26.3.1", "known_error": "In our tests on 28 metals, its plasma frequencies missed the measured ones by 13% in the median and were mostly too high, most of all in the magnets Fe and FeSn, at 1.7 and 2.6 times the measured."}, "notes": ["BoltzTraP2 interpolated the bands from 623 irreducible k-points. The sums over the Fermi surface are at 300 K, without spin–orbit coupling. The plasma frequency is Drude's, unscreened. All electrons are taken to have one mean free path λ, which isn't calculated. Correlations that make electrons heavier are left out.", "These are the figures of the magnetic order that is given, and can change much with that order.", "The remaining notes are on the crystal's structure and ground state.", "r²SCAN puts the magnetic metals Cr, Fe and Co too low in energy beside many of their compounds, so one that has been made can seem unstable, most of all where that element is among its competing phases.", "r²SCAN can give a metal moments that are too large, or that the real one lacks, and can choose the wrong order."], "values": {"plasma_frequency_eV": 6.55, "rms_fermi_velocity_1e5_m_per_s": 4.98, "resistivity_times_mean_free_path_1e-16_ohm_m2": 7.42, "lowest_plasma_frequency_eV": 6.11, "highest_plasma_frequency_eV": 6.82, "resistivity_times_mean_free_path_along_best_axis_1e-16_ohm_m2": 6.05, "resistivity_times_mean_free_path_along_worst_axis_1e-16_ohm_m2": 10.4, "spin_polarisation_of_current_percent": 52}, "structure": {"cell": {"a": 2.955, "b": 3.959, "c": 19.691}, "sites": [["Fe", "8i", 0, 0, 0.1991], ["Fe", "8i", 0, 0, 0.4024], ["Ni", "4a", 0, 0, 0]], "relaxed_in": "r²SCAN", "starting_structure": "a calculated one from the Alexandria database"}, "ground_state": {"method": "r²SCAN", "program": "dft", "energy_above_hull_meV_per_atom": 36, "magnetic_order": "ferromagnetic"}, "notes_on_the_results": {"notes": ["The plasma frequency is 6.82 eV along a, 6.69 along b and 6.11 along c, with a root mean square of 6.55.", "The resistivity times λ is 6.05 × 10⁻¹⁶ Ω m² along a, 6.99 along b and 10.4 along c, with a harmonic mean of 7.42.", "The mean plasma frequency is 5.70 eV for the majority spin and 3.21 eV for the minority spin, which add in squares. In these sums the two spins have 0.13 and 0.63 states per eV and atom, with root-mean-square velocities of 10.5 and 2.69 × 10⁵ m/s. With one relaxation time, the current's spin polarisation is 52%, in favour of the majority spin."]}, "run_times": {"this_property": ["r²SCAN single point with band energies, 3 runs (5 atoms, 1,600 k-points, spin-polarised): from 12 s (bands at 229 k-points) to 18 s (bands at 623 k-points) on 16 vCPUs (AMD EPYC), summing to 44 s.", "BoltzTraP2, band interpolation and Boltzmann transport, 2 runs (5 atoms, 15 bands): 26 s (623 irreducible k-points) and 33 s (229 irreducible k-points) on 4 vCPUs (AMD EPYC).", "Together these used 16 vCPU-minutes."]}}